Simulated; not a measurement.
{"formula": "Nb9Mn2Ge8", "space_group": "Pnma", "property": "Bader charges", "method": {"name": "r²SCAN, with Bader's analysis of the density", "program": "our DFT code", "known_error": "In our tests on over 100 crystals, our DFT code's and VASP's mean charges of an element differed by 0.01 e in the median, and by about 0.3 e at most, in perchlorates, where our DFT code's match a calculation with all the electrons."}, "notes": ["Sites are numbered by element in the order of the structure's list, and are given only where an element's atoms differ by 0.05 e or more.", "A Bader charge is not an oxidation state: in a salt it's usually smaller, and in an alloy it also counts how the atoms share the space.", "Our own script averages the atoms' charges, and gives any maximum of the density on a bond between two like atoms of a non-metal or metalloid to those atoms.", "Electrons between the atoms, as in an electride, count as an atom's unless the density has a maximum there.", "The remaining notes are on the crystal's structure and ground state.", "r²SCAN can give a metal moments that are too large, or that the real one lacks, and can choose the wrong order."], "structure": {"cell": {"a": 13.995, "b": 5.294, "c": 16.834}, "sites": [["Nb", "4c", 0.051, 0.25, 0.0938], ["Nb", "4c", 0.1292, 0.25, 0.542], ["Nb", "4c", 0.2474, 0.25, 0.9712], ["Nb", "4c", 0.377, 0.25, 0.4958], ["Nb", "4c", 0.4314, 0.25, 0.6959], ["Nb", "8d", 0.0601, 0.4996, 0.38], ["Nb", "8d", 0.1341, 0.5034, 0.824], ["Mn", "4c", 0.1937, 0.25, 0.2483], ["Mn", "4c", 0.365, 0.25, 0.1595], ["Ge", "4c", 0.0116, 0.25, 0.2461], ["Ge", "4c", 0.0482, 0.25, 0.939], ["Ge", "4c", 0.0833, 0.25, 0.695], ["Ge", "4c", 0.2258, 0.25, 0.4033], ["Ge", "4c", 0.2957, 0.25, 0.8064], ["Ge", "4c", 0.44, 0.25, 0.0195], ["Ge", "8d", 0.2186, 0.5048, 0.1161]], "relaxed_in": "r²SCAN", "starting_structure": "a calculated one from the Materials Project"}, "values": {"mean_charges_e": {"Nb": 0.82, "Mn": 0.48, "Ge": -1.04}, "charges_of_unlike_sites_e": {"Nb1": 0.8, "Nb2": 0.95, "Nb3": 0.94, "Nb4": 0.78, "Nb5": 0.9, "Nb6": 0.81, "Nb7": 0.71, "Ge1": -1.17, "Ge2": -1.21, "Ge3": -0.94, "Ge4": -1.2, "Ge5": -0.97, "Ge6": -1.19, "Ge7": -0.84}, "mean_basin_volumes_Å3": {"Nb": 15.2, "Mn": 12.6, "Ge": 18.7}}, "ground_state": {"method": "r²SCAN", "program": "our DFT code", "energy_above_hull_meV_per_atom": 44, "magnetic_order": "antiferromagnetic"}, "run_times": {"this_property": ["Our DFT code, r²SCAN single point with Bader charges (76 atoms, 84 k-points, spin-polarised): 15 min on 32 vCPUs (Intel Xeon)."]}}